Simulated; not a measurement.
{"formula": "Ni3AgSi6", "space_group": "R-3m", "property": "electric field gradients and quadrupole couplings", "method": {"name": "r²SCAN", "program": "our DFT code", "known_error": "In our tests on 74 crystals, 83 quadrupole couplings of various elements lay typically 10% from the measured ones, and within 25% four times in five, though small ones can be far off."}, "notes": ["The gradients are for atoms at rest. Vzz is the tensor's principal value of largest size. A coupling is the size of eQVzz/h, for the isotope's tabulated quadrupole moment Q (Stone, IAEA, INDC(NDS)-0833, 2021). A site's number counts its element's sites in the structure's order."], "caution": "Some of these results are doubtful; see the notes after them.", "values": {"sites": {"Ni1": {"Vzz_1e21_V_per_m2": 0.1, "asymmetry": 0.0, "Vzz_axis": "along c (towards a neighbouring Si)", "isotope": "61Ni", "quadrupole_coupling_size_MHz": 0.394, "highest_NQR_line_MHz": 0.197}, "Ni2": {"Vzz_1e21_V_per_m2": 1.67, "asymmetry": 0.0, "Vzz_axis": "along c (towards a neighbouring Si)", "isotope": "61Ni", "quadrupole_coupling_size_MHz": 6.55, "highest_NQR_line_MHz": 3.28}, "Ag": {"Vzz_1e21_V_per_m2": -10.2, "asymmetry": 0.0}, "Si1": {"Vzz_1e21_V_per_m2": 1.15, "asymmetry": 0.0}, "Si2": {"Vzz_1e21_V_per_m2": 2.96, "asymmetry": 0.0}, "Si3": {"Vzz_1e21_V_per_m2": -0.09, "asymmetry": 0.0}}}, "structure": {"cell": {"a": 3.758, "c": 33.864}, "sites": [["Ni", "3a", 0, 0, 0], ["Ni", "6c", 0, 0, 0.4238], ["Ag", "3b", 0, 0, 0.5], ["Si", "6c", 0, 0, 0.0695], ["Si", "6c", 0, 0, 0.2173], ["Si", "6c", 0, 0, 0.3569]], "relaxed_in": "r²SCAN", "starting_structure": "a guess, made by putting other elements into another crystal's structure, and relaxing or resizing it with learned potentials"}, "ground_state": {"method": "r²SCAN", "program": "our DFT code", "energy_above_hull_meV_per_atom": 29, "magnetic_order": "none"}, "notes_on_the_results": {"notes": ["At Ni1, a coarser mesh of k-points changes the gradient by 12%.", "By Löwdin's projections, Ni1's d orbitals hold 8.85 electrons, and dxy + dx²−y² − (dxz + dyz)/2 − dz² is 0.00, with z along the axis of Vzz; Ni2's d orbitals hold 8.87 electrons, and dxy + dx²−y² − (dxz + dyz)/2 − dz² is −0.02, with z along the axis of Vzz. These counts move charge from anions to cations, so they compare only between sites with like neighbours, and to about 0.03 electron. A positive imbalance makes Vzz more positive, but uneven p orbitals, which aren't counted, often outweigh it.", "The gradient at Ni1 and Ni2 is less sure than the known error says. In our repeats of gradients over 0.3 × 10²¹ V/m² that passed our other checks, our DFT code's and VASP's sizes differed by over a quarter at 17 of 48 sites of Ni and 12 of 44 of Ir, against 4% of all others.", "At Ag, Si1, Si2 and Si3, a coarser mesh of k-points may change the gradient by up to a quarter, or by 0.04 × 10²¹ V/m² where it is small."]}, "run_times": {"this_property": ["Our DFT code, r²SCAN single point with electric field gradients, 2 runs (10 atoms): 8 s (1,568 k-points) and 15 s (3,456 k-points) on 16 vCPUs (AMD EPYC).", "Our DFT code, r²SCAN single point (10 atoms, 784 k-points): 22 s on 4 vCPUs (AMD EPYC).", "Together these used 7.6 vCPU-minutes."]}}